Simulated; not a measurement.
{"formula": "Cs8Bi2Te", "space_group": "Immm", "property": "relaxed structure and formation energy", "method": {"name": "r²SCAN+rVV10", "program": "dft"}, "notes": ["A learned potential took the relaxation's first steps, and DFT finished it. No distortion of lower symmetry was looked for, except any that an order of spins or orbitals brings, so the crystal may be unstable against one.", "The values with spin–orbit coupling rest on a further run, with no atom moved. All the others leave it out.", "The hull is built from a list of measured and predicted phases of these elements, in the same method. Most of those were relaxed by a learned potential and then loosely by DFT, which in a few left the potential's cell as it was.", "Without spin–orbit coupling, which lowers free atoms of Tl, Pb, Bi and Po, the cohesive energy is too high.", "A label such as Cs1 counts that element's sites, in the structure's order.", "The formation energy is relative to bcc Cs, rhombohedral Bi and trigonal Te.", "Our list of phases has no other structure of this formula, so none was compared.", "Its two gaps alone don't show whether spin–orbit coupling has inverted the bands.", "Without spin–orbit coupling, the gap in r²SCAN+rVV10 of a compound of Pb, Bi or Po can be far wider than the real one, as it is in PbTe and Bi₂Te₃.", "With spin–orbit coupling a gap in r²SCAN+rVV10 is usually too narrow, unless the bands are inverted, so it needn't be nearer the real one than the gap without."], "caution": "Some of these results are doubtful; see the notes after them.", "structure": {"cell": {"a": 6.407, "b": 9.148, "c": 19.274}, "sites": [["Cs", "4g", 0, 0.2711, 0], ["Cs", "4i", 0, 0, 0.1797], ["Cs", "8l", 0, 0.2353, 0.3493], ["Bi", "4j", 0.5, 0, 0.319], ["Te", "2b", 0, 0.5, 0.5]], "relaxed_in": "r²SCAN+rVV10", "before_relaxation": {"source": "a calculated one from the Alexandria database", "space_group": "Immm", "cell": {"a": 6.59, "b": 9.251, "c": 20.116}, "sites": [["Cs", "4g", 0, 0.2675, 0], ["Cs", "4i", 0, 0, 0.1876], ["Cs", "8l", 0, 0.2377, 0.3519], ["Bi", "4j", 0.5, 0, 0.3203], ["Te", "2b", 0, 0.5, 0.5]]}}, "values": {"formation_energy_eV_per_atom": -0.729, "energy_above_hull_meV_per_atom": 5, "cohesive_energy_eV_per_atom": 1.99, "band_gap_eV": 0.61, "gap_is_direct": false, "least_direct_gap_eV": 0.84, "density_g_per_cm3": 4.73, "volume_Å3_per_atom": 51.35, "magnetic_order": "none", "formation_energy_with_spin_orbit_eV_per_atom": -0.723, "band_gap_with_spin_orbit_eV": 0.35, "least_direct_gap_with_spin_orbit_eV": 0.58, "dimensions_of_bonding": 3, "is_polar": false, "nearest_neighbours_Å": {"Cs–Te": 3.78, "Cs–Bi": 3.9, "Cs–Cs": 3.91}, "neighbours": {"Cs1": "2 Te at 4.05 Å, 2 Bi at 4.07 Å and 7 Cs (1 at 4.19, 2 at 4.26 and 4 at 4.32 Å)", "Cs2": "8 Cs (2 at 3.91, 4 at 4.05 and 2 at 4.26 Å), 4 Bi (2 at 4.18 and 2 at 4.57 Å) and 2 Te at 4.72 Å", "Cs3": "1 Te at 3.78 Å, 3 Bi (2 at 3.90 and 1 at 4.05 Å) and 3 Cs (1 at 3.91 and 2 at 4.05 Å)", "Bi": "12 Cs at 3.90 to 4.57 Å [distorted anticuboctahedron]", "Te": "12 Cs (4 at 3.78, 4 at 4.05 and 4 at 4.72 Å)"}, "lowest_mixture_of_other_formulas": [{"formula": "Cs3Bi", "space_group": "Fm-3m", "share_of_atoms": 0.727, "formation_energy_eV_per_atom": -0.538, "structure_is_from": "the Materials Project"}, {"formula": "Cs2Te", "space_group": "Pnma", "share_of_atoms": 0.273, "formation_energy_eV_per_atom": -1.257, "structure_is_from": "the Materials Project"}], "energy_above_that_mixture_meV_per_atom": 5}, "notes_on_the_results": {"notes": ["With a gap as narrow as this crystal's, r²SCAN+rVV10 can put the wrong valley lowest, as it does in Ge.", "No moments survive from a start with parallel spins.", "The band gap is indirect, from a point near k = (0.39, 0, 1) to Γ. The least direct gap lies at Γ. Here k is in the reciprocal axes of the conventional cell."], "on_the_method": {"known_error": "On compounds with a large volume per atom in our tests, it missed measured formation enthalpies by 0.06 eV per atom and volumes by 1.7% on average. Its competing phases and elements may have used any of our builds. Put on one zero, their energies agreed within 0.13 meV per atom in nine of ten, but about one magnetic run in fifty ended in another state."}}, "run_times": {"relaxation_and_ground_state": ["The learned potential PET-MAD, first guess at the structure, which DFT may not use (11 atoms): 20 s on 4 vCPUs (Intel Xeon).", "r²SCAN+rVV10 single point, 2 runs (11 atoms): 7 s (24 k-points) and 11 s (16 k-points, spin-polarised) on 4 vCPUs (AMD EPYC).", "r²SCAN+rVV10 relaxation, 2 runs (11 atoms): 18 s (64 k-points, 2 steps) and 23 s (48 k-points, 7 steps) on 16 vCPUs (Intel Xeon).", "r²SCAN+rVV10 single point with band energies, 2 runs (11 atoms, 48 k-points): 9 s (bands at 42 k-points) and 19 s (bands at 17 k-points) on 16 vCPUs (Intel Xeon).", "r²SCAN+rVV10 single point with band energies (11 atoms, 48 k-points, bands at 10 k-points): 12 s on 4 vCPUs (AMD EPYC).", "r²SCAN+rVV10+SOC single point with band energies, 2 runs (11 atoms, 24 k-points): 11 s (bands at 13 k-points) and 37 s (with a search for the band edges over many further k-points) on 16 vCPUs.", "Together these used 35 vCPU-minutes."]}}